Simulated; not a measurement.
{"formula": "Ca3Ga3Al", "space_group": "C2/m", "property": "electric field gradients and quadrupole couplings", "method": {"name": "r²SCAN", "program": "dft", "known_error": "In our tests on 74 crystals, 83 quadrupole couplings of various elements lay typically 10% from the measured ones, and within 25% four times in five, though small ones can be far off."}, "notes": ["The gradients are for atoms at rest. Vzz is the tensor's principal value of largest size. A coupling is the size of eQVzz/h, for the isotope's tabulated quadrupole moment Q (Stone, IAEA, INDC(NDS)-0833, 2021). A site's number counts its element's sites in the structure's order."], "caution": "Some of these results are doubtful; see the notes after them.", "structure": {"cell": {"a": 11.102, "b": 4.445, "c": 14.686, "beta": 110.79}, "sites": [["Ca", "4i", 0.0261, 0, 0.3797], ["Ca", "4i", 0.1065, 0, 0.9228], ["Ca", "4i", 0.2437, 0, 0.2262], ["Ga", "4i", 0.372, 0, 0.4593], ["Ga", "4i", 0.3981, 0, 0.9241], ["Ga", "4i", 0.4574, 0, 0.7683], ["Al", "4i", 0.2599, 0, 0.599]], "relaxed_in": "r²SCAN", "starting_structure": "a calculated one from the Alexandria database"}, "values": {"sites": {"Ca1": {"Vzz_1e21_V_per_m2": 1.86, "asymmetry": 0.18, "isotope": "43Ca", "quadrupole_coupling_size_MHz": 1.83, "highest_NQR_line_MHz": 0.391}, "Ca2": {"Vzz_1e21_V_per_m2": 0.59, "asymmetry": 0.83, "isotope": "43Ca", "quadrupole_coupling_size_MHz": 0.58, "highest_NQR_line_MHz": 0.115}, "Ca3": {"Vzz_1e21_V_per_m2": -0.79, "asymmetry": 0.66, "isotope": "43Ca", "quadrupole_coupling_size_MHz": 0.779, "highest_NQR_line_MHz": 0.159}, "Ga1": {"Vzz_1e21_V_per_m2": 3.42, "asymmetry": 0.32, "isotope": "69Ga", "quadrupole_coupling_size_MHz": 14.2, "highest_NQR_line_MHz": 7.2}, "Ga2": {"Vzz_1e21_V_per_m2": 1.64, "asymmetry": 0.85, "isotope": "69Ga", "quadrupole_coupling_size_MHz": 6.79, "highest_NQR_line_MHz": 3.79}, "Ga3": {"Vzz_1e21_V_per_m2": -1.46, "asymmetry": 0.14, "isotope": "69Ga", "quadrupole_coupling_size_MHz": 6.05, "highest_NQR_line_MHz": 3.04}, "Al": {"Vzz_1e21_V_per_m2": -0.93, "asymmetry": 0.97, "isotope": "27Al", "quadrupole_coupling_size_MHz": 3.3, "highest_NQR_line_MHz": 0.877}}}, "ground_state": {"method": "r²SCAN", "program": "dft", "energy_above_hull_meV_per_atom": 4, "magnetic_order": "none"}, "notes_on_the_results": {"notes": ["By Löwdin's projections, Al's p orbital along the axis of Vzz holds 0.77 electrons, and the two across it 0.72 each on average. These counts move charge from anions to cations, so they compare only between sites with like neighbours, and to about 0.03 electron. In our tests an imbalance of under 0.2 electron followed the gradient poorly.", "At Ca1, Ca2, Ca3, Ga1, Ga2 and Ga3, a coarser mesh of k-points may change the gradient by up to a quarter, or by 0.04 × 10²¹ V/m² where it is small.", "Where the asymmetry is near 1, Vzz's sign and axis say little."]}, "run_times": {"this_property": ["r²SCAN single point with electric field gradients, 2 runs (14 atoms): 16 s (288 k-points) and 26 s (588 k-points) on 16 vCPUs (AMD EPYC).", "r²SCAN single point (14 atoms, 288 k-points): 26 s on 16 vCPUs (AMD EPYC).", "Together these used 18 vCPU-minutes."]}}